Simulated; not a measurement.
{"formula": "HfRuIr6", "space_group": "P4/mmm", "property": "plasma frequency and Fermi velocity", "method": {"name": "r²SCAN", "program": "The DFT code and BoltzTraP2 26.3.1", "known_error": "In our tests on 28 metals, its plasma frequencies missed the measured ones by 13% in the median and were mostly too high, most of all in the magnets Fe and FeSn, at 1.7 and 2.6 times the measured."}, "notes": ["BoltzTraP2 interpolated the bands from 1080 irreducible k-points. The sums over the Fermi surface are at 300 K, without spin–orbit coupling. The plasma frequency is Drude's, unscreened. All electrons are taken to have one mean free path λ, which isn't calculated. Correlations that make electrons heavier are left out."], "structure": {"cell": {"a": 5.514, "c": 3.876}, "sites": [["Hf", "1a", 0, 0, 0], ["Ru", "1c", 0.5, 0.5, 0], ["Ir", "2f", 0, 0.5, 0], ["Ir", "4k", 0.2598, 0.2598, 0.5]], "relaxed_in": "r²SCAN", "starting_structure": "a calculated one from the Alexandria database"}, "values": {"plasma_frequency_eV": 5.56, "rms_fermi_velocity_1e5_m_per_s": 4.79, "resistivity_times_mean_free_path_1e-16_ohm_m2": 8.13, "lowest_plasma_frequency_eV": 5.53, "highest_plasma_frequency_eV": 5.57, "resistivity_times_mean_free_path_along_best_axis_1e-16_ohm_m2": 8.05, "resistivity_times_mean_free_path_along_worst_axis_1e-16_ohm_m2": 8.17}, "ground_state": {"method": "r²SCAN", "program": "dft", "energy_above_hull_meV_per_atom": 61, "magnetic_order": "none"}, "notes_on_the_results": {"notes": ["The plasma frequency is 5.57 eV in the ab plane and 5.53 along c, with a root mean square of 5.56. On their own k-mesh, these sums have 0.76 states per eV and atom at the Fermi level.", "The resistivity times λ is 8.17 × 10⁻¹⁶ Ω m² in the ab plane and 8.05 along c, with a harmonic mean of 8.13."]}, "run_times": {"this_property": ["r²SCAN single point with band energies, 2 runs (8 atoms, 350 k-points): 15 s (bands at 70 k-points) and 23 s (bands at 180 k-points) on 4 vCPUs (AMD EPYC).", "r²SCAN single point with band energies, 5 runs (8 atoms, 350 k-points): from 11 s (bands at 420 k-points) to 20 s (bands at 1,080 k-points) on 16 vCPUs (AMD EPYC), summing to 73 s.", "BoltzTraP2, band interpolation and Boltzmann transport, 4 runs (8 atoms): from 5 s (11 bands, 70 irreducible k-points) to 18 s (11 bands, 1,080 irreducible k-points) on 4 vCPUs (Intel Xeon), summing to 38 s.", "Together these used 25 vCPU-minutes."]}}